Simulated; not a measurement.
{"molecule": "SeH(SH)", "what": "The cross section and rate for the ionisation of hydrido(sulfanyl)selenium by electrons, with its polarisability, in the gas", "formula": "H2SSe", "ligands": {"SH": "sulfanyl"}, "about": "Each species is calculated as one molecule in vacuum, in its lowest form found. Molecules are chosen to fill series, and some have never been made.", "series": ["The ions of MH(SH), in the gas", "The ions of Se(SH)X, in the gas", "The ions of SeHX, in the gas", "The ions of SeH₂₋ₙ(SH)ₙ, in the gas"], "method": {"structure": "The lowest form found of the neutral, a singlet, from starts that the learned potential OrbMol-v2 proposed. It was relaxed in ωB97X-D3(BJ), in PySCF.", "cross_section": "The binary-encounter-Bethe (BEB) model of Kim and Rudd (Phys. Rev. A 50, 3954), a formula with no fitted constant, on the binding and kinetic energies of Hartree–Fock orbitals from PySCF 2.15.1. Those are in def2-TZVP. The level with the largest share (95%) of the orbital that ωB97X-D3(BJ)'s ion lacks is moved to ωB97M-V's vertical ionisation energy, as is any that lies above that, and the others keep Hartree–Fock's energies, which are often too deep. The rates depend strongly on those levels, so they're rougher than the peak. It's the total over all the ions that a collision gives, but leaves out excitation followed by autoionisation. Orbitals of like energies are listed together. Atoms beyond Ne have that basis uncontracted, and SBKJC core potentials, after Huo and Kim (Chem. Phys. Lett. 319, 576). Ionisation from those cores is left out.", "on_G₀W₀'s_levels": "The same sum, on ωB97X-D3(BJ)'s orbitals in that basis, with their binding energies from PySCF's G₀W₀ (density-fitted, by analytic continuation), and with no level moved. Each estimates a band of the photoelectron spectrum, without spin–orbit coupling, though beyond about 20 eV a real band often breaks up into satellites. Levels that DFT puts deeper than 40 eV only keep DFT's energies, and are marked so. A level's make-up is Löwdin's, in the free atoms' orbitals.", "dipole_and_polarisability": "ωB97M-V without its VV10 term, in PySCF, with all electrons in x2c-TZVPPall and diffuse functions. The polarisability is the electronic part alone, from the dipole in small static fields."}, "checks_against_measurements": ["On 13 measured peak cross sections of main-group molecules (etchants, CO2 and halides of Si, Ga, Ge and Sn), BEB on Hartree–Fock's levels is off by a mean of 1.54 Å² (20.6%), and it misses the limits that were set beforehand (20% in values, 50% in their differences, and 85% of those with the right sign). Its mean signed error is -9.8%, and its largest is 3.71 Å². Its differences between related molecules are 38% off, and 10 of the 11 that are clearly not zero have the right sign. On those 13, BEB on G₀W₀'s levels is off by 22.7%, and misses the limits too. On 7 more (alcohols, oxides of nitrogen and C2H2), which are too few to judge, the two are off by 12.5% and 20.6%, or 16.1% and 19.5% with a rough value for SiMe4.", "The rates, and the cross sections away from the peak, aren't checked.", "On 240 measured photoelectron bands up to 20 eV, of 50 small closed-shell molecules with no metal (matched in order), G₀W₀ is off by a mean of 0.24 eV (1.6%) and at most 1.0 eV, which passes the limit of 3% that was set beforehand. On 58 measured first bands of closed shells, many with heavy atoms, G₀W₀ is off by a mean of 0.15 eV (1.3%) and at most 0.5 eV, which passes the limit of 3% that was set beforehand. Radicals' aren't checked.", "On 16 measured polarisabilities (of hydrides, halides, three metallocenes and OsO4), ωB97M-V is off by a mean of 0.31 Å³ (3.6%), which passes the limit of 6% that was set beforehand, as do its trends. It had no case like this one, so this counts as unchecked."], "vertical_ionisation_energy_eV": {"ωB97M-V": 9.53, "PBE0-D3(BJ)": 9.51, "r²SCAN-D4": 9.5, "B2GP-PLYP-D3(BJ)": 9.52, "CCSD(T)": 9.59}, "Hartree–Fock_orbitals_[binding_eV,kinetic_eV,electrons]": [[9.8, 16.4, 2, "moved to the ionisation energy"], [10.3, 19.1, 2], [12.5, 17.2, 2], [14.5, 16.1, 2], [15.7, 17.8, 2], [23.8, 13.6, 2], [28.0, 10.3, 2]], "BEB_cross_section_Å²": {"10 eV": 0.0976, "12 eV": 0.794, "15 eV": 2.11, "20 eV": 4.31, "30 eV": 6.88, "50 eV": 8.54, "70 eV": 8.57, "100 eV": 7.94, "200 eV": 5.86, "500 eV": 3.25, "1000 eV": 1.92}, "its_peak": {"eV": 60, "Å²": 8.65}, "BEB_rate_coefficient_for_Maxwellian_electrons_m³_per_s": {"kT = 2 eV": {"value": 3.8e-16, "with_the_methods'_highest_and_lowest_ionisation_energies": [3.7e-16, 3.8e-16]}, "kT = 3 eV": {"value": 2.8e-15, "with_the_methods'_highest_and_lowest_ionisation_energies": [2.7e-15, 2.8e-15]}, "kT = 5 eV": {"value": 1.6e-14, "with_the_methods'_highest_and_lowest_ionisation_energies": [1.6e-14, 1.6e-14]}, "kT = 10 eV": {"value": 7.2e-14, "with_the_methods'_highest_and_lowest_ionisation_energies": [7.2e-14, 7.2e-14]}}, "on_G₀W₀'s_levels": {"G₀W₀_levels_[binding_eV,kinetic_eV,electrons,make-up]": [[9.6, 16.7, 2, "90% Se 4p"], [10.0, 19.3, 2, "86% S 3p"], [12.2, 17.4, 2, "48% S 3p, 41% Se 4p"], [13.8, 16.3, 2, "38% Se 4p, 28% S 3p"], [15.0, 17.8, 2, "41% S 3p, 28% H 1s"], [21.1, 13.8, 2, "38% Se 4s, 31% S 3s"], [24.4, 10.4, 2, "41% S 3s, 38% Se 4s"]], "BEB_cross_section_Å²": {"10 eV": 0.0921, "12 eV": 0.86, "15 eV": 2.29, "20 eV": 4.62, "30 eV": 7.42, "50 eV": 9.14, "70 eV": 9.12, "100 eV": 8.42, "200 eV": 6.18, "500 eV": 3.41, "1000 eV": 2.01}, "its_peak": {"eV": 58, "Å²": 9.23}, "BEB_rate_coefficient_for_Maxwellian_electrons_m³_per_s": {"kT = 2 eV": 4.1e-16, "kT = 3 eV": 3e-15, "kT = 5 eV": 1.7e-14, "kT = 10 eV": 7.8e-14}, "agreement": "Its first level, at 9.55 eV, is within 1% of ωB97M-V's vertical ionisation energy without its spin–orbit shift. Its peak is 7% above that on Hartree–Fock's levels, and its rate at kT = 3 eV is 9% above theirs."}, "in_ωB97M-V": {"dipole_moment_D": 0.97, "mean_polarisability_Å³": 7.66}, "atoms_in_ωB97X-D3(BJ)_Å": "Se 0.000 0.000 0.000; H -0.557 -0.728 1.146; S -1.819 1.094 -0.511; H -1.596 2.174 0.251", "run_times": ["ωB97X-D3(BJ) relaxations of a neutral species, with its vibrations, and its single points in four functionals and with spin–orbit coupling, and its ions at that structure, its Hartree–Fock orbitals and its dipole in small fields, in PySCF (4 atoms): 78 s on 4 vCPUs (Intel Xeon).", "ωB97X-D3(BJ) single points of a neutral and its cation, with the neutral's Hartree–Fock orbitals and G0W0 levels, in PySCF (4 atoms): 21 s on 4 vCPUs (AMD EPYC)."]}